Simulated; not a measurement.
{"formula": "SrTiTeO6", "space_group": "P312", "property": "lattice thermal conductivity", "of": {"temperature_K": 300}, "method": {"name": "the phonons' Boltzmann equation with three-phonon, four-phonon and isotope scattering, and wave-like tunnelling between branches, on forces from r²SCAN", "program": "The DFT code, phono3py 4.13 and FourPhonon 1.3, with our own scripts for the force constants", "known_error": "In our test of r²SCAN near 300 K on 44 crystals that are bonded in three dimensions, it lay typically 13% above single crystals' measured values and 50% above polycrystals', and one in ten was off by a factor of 2."}, "notes": ["The crystal is taken as perfectly ordered, and any mixing of its elements on one kind of site, as in a solid solution, would usually lower the conductivity, and greatly if their masses differ widely.", "The conductivity is a mean over directions, for the perfect lattice as it is at 0 K, whether or not that survives to this temperature.", "The force constants were fitted to the forces in 158 randomly displaced supercells, with Born charges found by perturbation theory with r²SCAN.", "The strongest bonds set the cubic forces' share, which says little of a loosely held atom.", "The carriers' medians are weighted by the heat that each mode carries, and that of the free path needn't be the product of the other two. These medians follow whichever modes still carry the heat, so more scattering can raise them.", "Branches are counted from the lowest at each wavevector.", "The phonons' mesh has 1,089 wavevectors, and a listed mode's share of the heat is that of all its equivalent wavevectors together. The modes nearest Γ also stand for the longer waves that the mesh misses, so their shares, and those of the lowest frequencies, depend on the mesh.", "Tunnelling between branches is in the conductivity, and is left out of the shares of the heat and of the medians.", "Wavevectors q are in the reciprocal axes of the conventional cell.", "The values leave out spin–orbit coupling.", "The remaining notes are on the crystal's structure and ground state.", "In a wide-gap oxide of Ti, V, Nb, Ta, Mo or W, the gap in r²SCAN is typically 0 to 15% below the measured edge of absorption, by our tests."], "values": {"conductivity_W_per_m_K": 6.0, "conductivity_by_axis_W_per_m_K": {"a": 6.9, "b": 6.9, "c": 4.0}, "isotopically_pure_conductivity_W_per_m_K": 6.0, "conductivity_in_100_nm_grains_W_per_m_K": 4.2, "conductivity_by_axis_within_one_100_nm_grain_W_per_m_K": {"a": 5.0, "b": 5.0, "c": 2.7}, "frequency_below_which_heat_is_carried_in_100_nm_grains_cm-1": {"50%": 75, "90%": 222}, "percent_of_heat_by_the_lowest_three_branches_in_100_nm_grains": 76, "lattice_thermal_diffusivity_mm2_per_s": 2.7, "isochoric_heat_capacity_MJ_per_m3_K": 2.2, "heat_carriers": {"median_free_path_nm": 27, "median_speed_km_per_s": 2.9, "median_lifetime_ps": 9.5, "percent_of_heat_capacity_that_carries_half_the_heat": 1.7}, "frequency_below_which_heat_is_carried_cm-1": {"50%": 68, "90%": 178}, "percent_of_heat_by_frequency_cm-1": {"0 to 50": 30, "50 to 100": 50, "100 to 150": 7, "150 to 200": 6, "200 to 250": 1, "250 to 300": 1, "300 to 350": 3, "over 350": 3}, "percent_of_heat_by_branch": {"1": 25, "2": 28, "3": 29, "4": 2, "5": 1, "6": 2, "7 to 27": 13}, "modes_that_carry_the_most_heat": [{"branch": 3, "at": "q = (1/11, 0, 0)", "equivalent_wavevectors": 6, "frequency_cm-1": 46, "speed_km_per_s": 6.8, "lifetime_ps": 35, "percent_of_heat": 8.7}, {"branch": 2, "at": "q = (1/11, 0, 1/9)", "equivalent_wavevectors": 12, "frequency_cm-1": 31, "speed_km_per_s": 3.2, "lifetime_ps": 43, "percent_of_heat": 4.3}, {"branch": 3, "at": "q = (1/11, 0, 1/9)", "equivalent_wavevectors": 12, "frequency_cm-1": 55, "speed_km_per_s": 6.0, "lifetime_ps": 9.9, "percent_of_heat": 3.5}, {"branch": 1, "at": "q = (1/11, 0, 1/9)", "equivalent_wavevectors": 12, "frequency_cm-1": 29, "speed_km_per_s": 3.6, "lifetime_ps": 25, "percent_of_heat": 3.2}, {"branch": 3, "at": "q = (0, 0, 1/9)", "equivalent_wavevectors": 2, "frequency_cm-1": 33, "speed_km_per_s": 4.7, "lifetime_ps": 59, "percent_of_heat": 2.7}, {"branch": 3, "at": "q = (1/11, 1/11, 0)", "equivalent_wavevectors": 6, "frequency_cm-1": 79, "speed_km_per_s": 6.2, "lifetime_ps": 11, "percent_of_heat": 1.8}, {"branch": 2, "at": "q = (1/11, 0, 0)", "equivalent_wavevectors": 6, "frequency_cm-1": 26, "speed_km_per_s": 3.8, "lifetime_ps": 22, "percent_of_heat": 1.7}, {"branch": 2, "at": "q = (1/11, 1/11, 0)", "equivalent_wavevectors": 6, "frequency_cm-1": 41, "speed_km_per_s": 3.5, "lifetime_ps": 29, "percent_of_heat": 1.5}], "heat_capacity_weighted_anharmonic_linewidth_percent_of_frequency": 1.8, "cubic_forces_at_classical_thermal_displacements_percent_of_harmonic": 14, "four_phonon_percent_of_heat_carrying_phonons_scattering": 5, "tunnelling_percent_of_conductivity": 3}, "structure": {"cell": {"a": 5.198, "c": 5.355}, "sites": [["Sr", "1a", 0, 0, 0], ["Ti", "1d", "1/3", "2/3", 0.5], ["Te", "1f", "2/3", "1/3", 0.5], ["O", "6l", 0.3852, 0.006, 0.7019]], "relaxed_in": "r²SCAN", "starting_structure": "a calculated one, made by putting other elements into a structure from the Materials Project or the Crystallography Open Database and relaxing it with the learned potential PET-OMat"}, "ground_state": {"method": "r²SCAN", "program": "dft", "energy_above_hull_meV_per_atom": 0, "magnetic_order": "none"}, "notes_on_the_results": {"notes": ["The conductivity would be 5% higher without four-phonon scattering, and 1% higher in the relaxation-time approximation.", "Our own correction for the longest sound waves, which phono3py's mesh samples poorly, gives 11% of the conductivity.", "The grains' walls are taken to scatter every phonon. The conductivity in grains includes 0.19 W/(m K) of tunnelling, which was calculated again with the walls' scattering added to the modes' widths. The values by axis within one grain include tunnelling.", "Tunnelling isn't calculated again for the mean values without four-phonon scattering and with one isotope of each element, but is held at 0.18 W/(m K).", "By the fitted force constants, the lowest optical mode at Γ is 117 cm⁻¹, moving the atoms mostly along c, with 35% of its kinetic energy on Te, 30% on Sr, 24% on Ti and 11% on O; and the lowest mode of the waves that double the cell, at L, is 47 cm⁻¹, moving the atoms mostly perpendicular to c, with 55% of its kinetic energy on Sr, 17% on O, 16% on Te and 12% on Ti. A mode can be low because its atoms are heavy, so these shares needn't show which atom is held most loosely.", "A separate calculation of its harmonic spectrum, by frozen waves, found no imaginary mode at its own wavevectors."]}, "run_times": {"this_property": ["Drawing of randomly displaced supercells: 1 s on 4 vCPUs (AMD EPYC).", "r²SCAN single point, 160 runs: from 7 s (27 atoms, 2×2×2 k-mesh) to 28 s (45 atoms, 9 k-points) on 4 vCPUs (AMD EPYC), summing to 45 min.", "r²SCAN single point, 2 runs (45 atoms, 12 k-points): 10 to 12 s each on 16 vCPUs (AMD EPYC).", "r²SCAN DFPT permittivity and Born charges with their ground state (9 atoms, 81 k-points, further k-points of its own for the field's response): 17 s on 4 vCPUs (AMD EPYC).", "phono3py and FourPhonon, phonon Boltzmann transport with three-phonon scattering and randomly sampled four-phonon processes, after a fit of force constants to given forces (9 atoms, 1,089 three-phonon q-points): 4.4 min on 16 vCPUs (Intel Xeon).", "Together these used 4.3 vCPU-hours."]}}